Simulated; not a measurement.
{"formula": "Na2Ga2GeS6", "space_group": "Fdd2", "property": "relaxed structure and ground state", "method": {"name": "optB88-vdW", "program": "VASP 6.6.1", "in_general": "The crystal is relaxed with density functional theory in VASP, a plane-wave PAW code, using optB88-vdW, a nonlocal van der Waals functional, with spin. DFT starts from a learned potential's guess (PET-MAD or PET-OMat) where that lies near the starting structure, and from the starting structure too where the guess goes far. A few collinear magnetic orders are tried wherever a moment survives, and the relaxation keeps the starting symmetry unless such an order lowers it. All this is at 0 K, for perfectly ordered crystals, without zero-point energy, spin–orbit coupling or a Hubbard U. VASP gives the energies, forces and stresses, and our own optimiser moves the atoms and the cell, with the stress corrected for the finite cutoff."}, "values": {"volume_Å3_per_atom": 23.71, "density_g_per_cm3": 2.87, "formation_energy_eV_per_atom": -0.88, "band_gap_eV": 2.47, "least_direct_gap_eV": 2.47, "magnetic_order": "none"}, "structure": {"cell": {"a": 12.69, "b": 22.707, "c": 7.242}, "sites": [["Na", "16b", 0.0824, 0.2042, 0], ["Ga", "16b", 0.11, 0.1166, 0.5401], ["Ge", "8a", 0, 0, 0.2483], ["S", "16b", 0.0478, 0.4233, 0.5738], ["S", "16b", 0.0628, 0.3598, 0.0765], ["S", "16b", 0.1098, 0.2722, 0.6758]], "relaxed_in": "optB88-vdW", "starting_structure": "a measured one from the Crystallography Open Database", "before_relaxation": {"space_group": "Fdd2", "cell": {"a": 12.405, "b": 22.73, "c": 7.274}, "sites": [["Na", "16b", 0.0814, 0.2052, 0], ["Ga", "16b", 0.1151, 0.1153, 0.5307], ["Ge", "8a", 0, 0, 0.259], ["S", "16b", 0.0478, 0.4241, 0.5792], ["S", "16b", 0.0608, 0.3635, 0.0667], ["S", "16b", 0.1069, 0.2725, 0.6837]]}}, "measured": ["Measured at an unlisted temperature: a = 12.405 Å, b = 22.730 Å and c = 7.274 Å (Yohannan and Vidyasagar, Journal of Solid State Chemistry, 2016; COD 1561497). The relaxed volume is 1.7% larger. In the measured cell, the relaxed fractional coordinates put every atom within 0.12 Å of its measured place."], "notes_on_the_results": {"notes": ["Relaxed Na₂Ga₂GeS₆: space group Fdd2, 22 atoms in the primitive cell, 23.71 Å³ per atom, 2.87 g/cm³", "Neighbours: Na has 6 S (4 at 2.80 to 2.88 and 2 at 3.38 to 3.58 Å) [1 more S at 3.86 Å]. Ga has 4 S at 2.27 to 2.34 Å [GaS₄ tetrahedron, angles 101 to 115°]. Ge has 4 S (2 at 2.24 and 2 at 2.25 Å) [GeS₄ tetrahedron]. S1 has 1 Ge at 2.24 Å, 1 Ga at 2.34 Å (Ge–S–Ga 101°) and 2 Na at 2.88 and 3.38 Å. S2 has 2 Ga at 2.27 and 2.30 Å (107° apart) and 2 Na at 2.82 and 3.58 Å. S3 has 1 Ge at 2.25 Å, 1 Ga at 2.33 Å (Ge–S–Ga 106°) and 2 Na at 2.80 and 2.83 Å. The shortest Ga–Ge distance is 3.52 Å, Ga–Ga 3.67 Å and Na–Ga 3.87 Å.", "Formation energy: −0.880 eV per atom, from bcc Na (space group Im-3m), α-Ga (space group Cmce), Ge (space group Fd-3m) and orthorhombic S₈ (space group Fddd).", "Magnetism: no moments survive from a start with parallel spins.", "Band gap (optB88-vdW): 2.47 eV, direct, at Γ."]}, "run_times": {"this_calculation": ["VASP, optB88-vdW single point, 2 runs (22 atoms): 1.7 min (48 k-points) and 2.6 min (15 k-points, spin-polarised, light settings) on 32 vCPUs (AMD EPYC).", "The learned potential PET-OMat, finite-difference Hessian to precondition DFT's relaxation (22 atoms): 11 s on 4 vCPUs (Intel Xeon).", "VASP, optB88-vdW relaxation (22 atoms, 15 k-points, 3 steps): 3.5 min on 32 vCPUs (AMD EPYC).", "VASP, optB88-vdW single point with band energies (22 atoms, 20 k-points, bands at 31 k-points): 2.8 min on 32 vCPUs (AMD EPYC).", "Together these used 5.6 vCPU-hours."]}}